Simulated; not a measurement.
{"formula": "MnIn5", "space_group": "I4/mcm", "property": "electric field gradients and quadrupole couplings", "method": {"name": "r²SCAN", "program": "dft", "known_error": "In our tests on 74 crystals, none a known magnet or with a U, 83 quadrupole couplings lay typically 10% from the measured ones, but small ones can be far off, and in four salts with nearly degenerate d orbitals Fe's Mössbauer splittings were mostly 1.6 to 3 times too large."}, "notes": ["The gradients are for atoms at rest. Vzz is the tensor's principal value of largest size. A coupling is the size of eQVzz/h, for the isotope's tabulated quadrupole moment Q (Stone, IAEA, INDC(NDS)-0833, 2021). A site's number counts its element's sites in the structure's order.", "Spin–orbit coupling is left out, which can move the gradients at and beside In. In our tests it moved some heavy elements' by next to nothing, and Bi's in Bi₂Se₃ by over half.", "The gradients are those of the magnetic state, whose order, uneven filling of the orbitals or slight distortion can give a site a gradient or an asymmetry that the structure's symmetry forbids. Where it makes a site's atoms differ, the largest is given. An NQR line leaves out the hyperfine field of that order, which would split it.", "The remaining notes are on the crystal's structure and ground state.", "r²SCAN can give a metal moments that are too large, or that the real one lacks, and can choose the wrong order."], "caution": "Some of these results are doubtful; see the notes after them.", "structure": {"cell": {"a": 7.22, "c": 11.103}, "sites": [["Mn", "4a", 0, 0, 0.25], ["In", "4c", 0, 0, 0], ["In", "16l", 0.154, 0.654, 0.1423]], "relaxed_in": "r²SCAN", "starting_structure": "a guess, made by putting other elements into a known structure and scaling its cell"}, "values": {"sites": {"Mn": {"Vzz_1e21_V_per_m2": -2.5, "asymmetry": 0.0, "isotope": "55Mn", "quadrupole_coupling_size_MHz": 19.9, "highest_NQR_line_MHz": 5.98}, "In1": {"Vzz_1e21_V_per_m2": -17.0, "asymmetry": 0.0, "Vzz_axis": "along c (towards a neighbouring Mn)", "isotope": "115In", "quadrupole_coupling_size_MHz": 317, "highest_NQR_line_MHz": 52.9}, "In2": {"Vzz_1e21_V_per_m2": 6.7, "asymmetry": 0.32, "Vzz_axis": "at 84° to its shortest bond (to Mn)", "isotope": "115In", "quadrupole_coupling_size_MHz": 125, "highest_NQR_line_MHz": 20.7}}}, "ground_state": {"method": "r²SCAN", "program": "dft", "energy_above_hull_meV_per_atom": 21, "magnetic_order": "antiferromagnetic"}, "notes_on_the_results": {"notes": ["By Löwdin's projections, In1's p orbital along the axis of Vzz holds 0.87 electrons, and the two across it 0.63 each on average; In2's p orbital along the axis of Vzz holds 0.56 electrons, and the two across it 0.68 each on average. These counts move charge from anions to cations, so they compare only between sites with like neighbours, and to about 0.03 electron. In our tests such counts followed large changes of a gradient, but not always those of about 10%.", "At Mn, a coarser mesh of k-points may change the gradient by up to a quarter, or by 0.04 × 10²¹ V/m² where it is small."]}, "run_times": {"this_property": ["r²SCAN single point with electric field gradients, 2 runs (24 atoms, spin-polarised): 45 s (150 k-points) and 1.7 min (384 k-points) on 16 vCPUs (AMD EPYC).", "r²SCAN single point (24 atoms, 150 k-points, spin-polarised): 65 s on 16 vCPUs (AMD EPYC).", "Together these used 56 vCPU-minutes."]}}